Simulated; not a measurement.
{"formula": "Pd2In2Al", "space_group": "P-3m1", "property": "relaxed structure and formation energy", "method": {"name": "r²SCAN", "program": "dft", "known_error": "On alloys and other crystals with few anions or none in our tests, it missed measured formation enthalpies by 0.05 eV per atom and volumes by 1.5% on average. Its competing phases and elements may have used any of our builds. Put on one zero, their energies agreed within 0.13 meV per atom in nine of ten, but about one magnetic run in fifty ended in another state."}, "notes": ["A learned potential took the relaxation's first steps, and DFT finished it. No distortion of lower symmetry was looked for, except any that an order of spins or orbitals brings, so the crystal may be unstable against one.", "The hull is built from a list of measured and predicted phases of these elements, in the same method. Most of those were relaxed by a learned potential and then loosely by DFT, which in a few left the potential's cell as it was.", "In our tests the cohesive energies of 22 transition metals missed by 0.4 eV per atom on average, and a compound carries its elements' errors in proportion.", "The states at the Fermi level are averaged over about 0.1 eV.", "The formation energy is relative to fcc Pd (ferromagnetic in r²SCAN, unlike the real metal; the moments lower that metal by about 10 meV per Pd atom), tetragonal In and fcc Al.", "Our list of phases has no other structure of this formula, so none was compared."], "structure": {"cell": {"a": 4.368, "c": 5.58}, "sites": [["Pd", "2d", "1/3", "2/3", 0.1386], ["In", "2d", "1/3", "2/3", 0.6437], ["Al", "1a", 0, 0, 0]], "relaxed_in": "r²SCAN", "before_relaxation": {"source": "a calculated one from the Open Quantum Materials Database", "space_group": "P-3m1", "cell": {"a": 4.405, "c": 5.578}, "sites": [["Pd", "2d", "1/3", "2/3", 0.1388], ["In", "2d", "1/3", "2/3", 0.6418], ["Al", "1a", 0, 0, 0]]}}, "values": {"formation_energy_eV_per_atom": -0.626, "energy_above_hull_meV_per_atom": 39, "cohesive_energy_eV_per_atom": 3.94, "band_gap_eV": 0.0, "states_at_fermi_level_per_eV_per_atom": 0.24, "unenhanced_sommerfeld_coefficient_mJ_per_K2_per_mol_of_atoms": 0.56, "density_g_per_cm3": 8.46, "volume_Å3_per_atom": 18.44, "magnetic_order": "none", "dimensions_of_bonding": 3, "is_polar": false, "nearest_neighbours_Å": {"Pd–Al": 2.64, "Pd–In": 2.76}, "neighbours": {"Pd": "3 Al at 2.64 Å, 5 In (1 at 2.76, 3 at 2.80 and 1 at 2.82 Å) and 3 Pd at 2.96 Å", "In": "5 Pd (1 at 2.76, 3 at 2.80 and 1 at 2.82 Å), 3 In at 2.99 Å and 3 Al at 3.21 Å", "Al": "6 Pd at 2.64 Å and 6 In at 3.21 Å"}, "lowest_mixture_of_other_formulas": [{"formula": "PdAl", "space_group": "P2_13", "share_of_atoms": 0.4, "formation_energy_eV_per_atom": -0.926, "structure_is_from": "the Materials Project"}, {"formula": "Pd3In7", "space_group": "Im-3m", "share_of_atoms": 0.4, "formation_energy_eV_per_atom": -0.458, "structure_is_from": "the Materials Project"}, {"formula": "Pd2In3", "space_group": "P-3m1", "share_of_atoms": 0.2, "formation_energy_eV_per_atom": -0.556, "structure_is_from": "the Materials Project"}], "energy_above_that_mixture_meV_per_atom": 39}, "notes_on_the_results": {"notes": ["No lower state came from starting with parallel spins."]}, "run_times": {"relaxation_and_ground_state": ["The learned potential PET-MAD, first guess at the structure, which DFT may not use (5 atoms): 13 s on 4 vCPUs (AMD EPYC).", "r²SCAN single point, 5 runs (5 atoms): from 5 s (448 k-points, spin-polarised, light settings) to 8 s (972 k-points) on 4 vCPUs (AMD EPYC), summing to 30 s.", "r²SCAN relaxation (5 atoms, 525 k-points, 4 steps): 9 s on 4 vCPUs (AMD EPYC).", "r²SCAN relaxation (5 atoms, 972 k-points, 5 steps): 8 s on 16 vCPUs (AMD EPYC).", "r²SCAN single point with band energies (5 atoms, 486 k-points, bands at 231 k-points): 10 s on 4 vCPUs (AMD EPYC).", "Together these used 6.3 vCPU-minutes."]}}